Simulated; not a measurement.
{"formula": "Pd8GaBi2", "space_group": "C2/m", "property": "electric field gradients and quadrupole couplings", "method": {"name": "r²SCAN", "program": "our DFT code", "known_error": "In our tests on 74 crystals, 83 quadrupole couplings of various elements lay typically 10% from the measured ones, and within 25% four times in five, though small ones can be far off."}, "notes": ["The gradients are for atoms at rest. Vzz is the tensor's principal value of largest size. A coupling is the size of eQVzz/h, for the isotope's tabulated quadrupole moment Q (Stone, IAEA, INDC(NDS)-0833, 2021, and for Bi arXiv:2503.19488). A site's number counts its element's sites in the structure's order. The gradients are calculated with harder PAW data than usual, which can change the gradients at elements other than Bi by about a tenth.", "Spin–orbit coupling is left out, which can move the gradients at and beside Bi. In our tests it moved some heavy elements' by next to nothing, and Bi's in Bi₂Se₃ by over half."], "caution": "Some of these results are doubtful; see the notes after them.", "structure": {"cell": {"a": 14.834, "b": 4.253, "c": 6.15, "beta": 106.05}, "sites": [["Pd", "4i", 0.0814, 0, 0.4308], ["Pd", "4i", 0.1622, 0, 0.9254], ["Pd", "4i", 0.3415, 0, 0.7898], ["Pd", "4i", 0.4725, 0, 0.2237], ["Ga", "2a", 0, 0, 0], ["Bi", "4i", 0.3049, 0, 0.3315]], "relaxed_in": "r²SCAN", "starting_structure": "a calculated one from the Alexandria database"}, "values": {"sites": {"Pd1": {"Vzz_1e21_V_per_m2": 2.81, "asymmetry": 0.51, "isotope": "105Pd", "quadrupole_coupling_size_MHz": 44.9, "highest_NQR_line_MHz": 12.9}, "Pd2": {"Vzz_1e21_V_per_m2": -2.15, "asymmetry": 0.74, "isotope": "105Pd", "quadrupole_coupling_size_MHz": 34.3, "highest_NQR_line_MHz": 9.47}, "Pd3": {"Vzz_1e21_V_per_m2": 2.37, "asymmetry": 0.77, "isotope": "105Pd", "quadrupole_coupling_size_MHz": 37.8, "highest_NQR_line_MHz": 10.4}, "Pd4": {"Vzz_1e21_V_per_m2": 3.67, "asymmetry": 0.28, "isotope": "105Pd", "quadrupole_coupling_size_MHz": 58.5, "highest_NQR_line_MHz": 17.3}, "Ga": {"Vzz_1e21_V_per_m2": -3.8, "asymmetry": 0.36, "isotope": "69Ga", "quadrupole_coupling_size_MHz": 15.7, "highest_NQR_line_MHz": 8.02}, "Bi": {"Vzz_1e21_V_per_m2": -13.7, "asymmetry": 0.41, "Vzz_axis": "towards a neighbouring Pd", "isotope": "209Bi", "quadrupole_coupling_size_MHz": 140, "highest_NQR_line_MHz": 23.0}}}, "ground_state": {"method": "r²SCAN", "program": "our DFT code", "energy_above_hull_meV_per_atom": 41, "magnetic_order": "none"}, "notes_on_the_results": {"notes": ["By Löwdin's projections, Bi's p orbital along the axis of Vzz holds 1.07 electrons, and the two across it 1.02 each on average. These counts move charge from anions to cations, so they compare only between sites with like neighbours, and to about 0.03 electron. In our tests an imbalance of under 0.2 electron followed the gradient poorly.", "The gradient at Pd1, Pd2, Pd3 and Pd4 is what is left of large parts that cancel. In our repeats of gradients over 0.3 × 10²¹ V/m² that passed our other checks, our DFT code's and VASP's sizes differed by over a quarter at 3 of 36 sites of Pd and 12 of 55 of Pt.", "At Pd1, Pd2, Pd3, Pd4 and Ga, a coarser mesh of k-points may change the gradient by up to a quarter, or by 0.04 × 10²¹ V/m² where it is small."]}, "run_times": {"this_property": ["Our DFT code, r²SCAN single point with electric field gradients, 2 runs (11 atoms, 800 eV cutoff): 70 s (512 k-points) and 80 s (1,125 k-points) on 16 vCPUs.", "Our DFT code, r²SCAN single point (11 atoms, 512 k-points): 26 s on 16 vCPUs (Intel Xeon).", "Together these used 47 vCPU-minutes."]}}